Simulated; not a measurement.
{"formula": "Sr2YSbO6", "space_group": "Fm-3m", "property": "barrier to an ion's migration", "of": {"ion": "O", "charge": -2, "mechanism": "vacancy", "path": "the easiest"}, "method": {"name": "a search for hops in the learned potential PET-MAD, which gave no path to be calculated in r²SCAN", "program": "UPET 0.3.1 and ASE 3.30", "known_error": "For doubly charged ions in crystals without moments we have compared only four barriers with measurements, which plain r²SCAN missed by 0.1 to 0.3 eV, three of them too low."}, "notes": ["Within one search, any second potential only recalculates the energies, with no atom moved, and its figures aren't given here.", "The values leave out spin–orbit coupling.", "The remaining notes are on the crystal's structure and ground state.", "A real form can lie above another if it is made at high pressure or temperature. DFT can also misrank two forms, as r²SCAN puts rutile above anatase, and hcp Co above bcc.", "The gap in r²SCAN is typically 20 to 30% too narrow, by our tests."], "caution": "The crystal's structure or ground state is in some doubt; see the notes after the results.", "structure": {"cell": {"a": 8.308}, "sites": [["Sr", "8c", 0.25, 0.25, 0.25], ["Y", "4a", 0, 0, 0], ["Sb", "4b", 0.5, 0.5, 0.5], ["O", "24e", 0.2632, 0, 0]], "relaxed_in": "r²SCAN", "starting_structure": "a calculated one from the Materials Project"}, "values": {"barrier_eV": null}, "ground_state": {"method": "r²SCAN", "program": "dft", "energy_above_hull_meV_per_atom": 48, "magnetic_order": "none"}, "notes_on_the_results": {"notes": ["No barrier is given, since the perfect crystal is unstable in the learned potential PET-MAD: relaxed from small random shifts, its atoms end up to 0.5 Å from their sites, and its energy falls by 52 meV per atom, which is too far for the search to follow hops between those sites. That rests on structures that the potential relaxed and DFT didn't.", "The remaining notes are on the crystal's structure and ground state.", "The crystal lies 48 meV per atom above another structure of this formula, one from the Materials Project in space group P2_1/c."]}, "run_times": {"this_property": ["The learned potential PET-MAD, relaxations and nudged elastic bands for a vacancy's hops, unfinished (79 atoms): 35 s on 16 vCPUs (AMD EPYC)."]}}